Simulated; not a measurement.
{"material": "amorphous SiO₂/largely crystalline HfO₂ with an oxide layer of 75% Mo and 25% Tc", "family": "dipole layers between amorphous silica and largely crystalline hafnia", "design": {"dopant": "Tc", "codopant": "Mo", "share": 75}, "added_cations_1e14_per_cm2": {"Mo": 5.44, "Tc": 1.81}, "method": "Learned potentials made this structure. NEP89 quenched the two films, and PET-MAD relaxed them, and then, with every mass set to 25 u, melted the middle of the stack at 5000 K, held it at 3200 K for 4.5 ps, cooled it to 1400 K in 9 ps and then to 100 K, and relaxed it. r²SCAN at 500 eV (PAW, Γ point, dipole correction) then relaxed it for up to 12 steps, towards 0.12 eV/Å. Atoms tagged 0 stayed where the potentials put them, and those tagged 2 moved as one body. The undoped stacks' and crystalline oxides' values were calculated beforehand in the DFT code, with the same PAW files. A threshold shift is the vacuum step of a blank, which is the same stack with a layer of HfO₂, less this stack's. In trials with Tc alone, no chain of bonds joined the silica to the hafnia in 8 of 11 cells. The shift of such a cell is that of two separate faces with the oxide between them, and not of a bonded gate stack.", "check_against_measurements": "This method missed its check: for six elements, differences between mean shifts were 0.32 V off, where 0.25 was allowed and predicting no change gives 0.44. That supports a large change's direction, and not its size. The other quantities are unchecked. No measured shift was compared for Mo. No measured shift was compared for Tc.", "limits": "There is no silicon channel, gate metal or fixed charge, and the layer was put at the interface by hand. The potentials have no explicit long-range electrostatics. PET-MAD's energies favour large dipoles more than r²SCAN's do, so it probably exaggerates differences between layers. The slab's free faces can set its gap. The melt's height is fixed by an assumed volume for each oxide, which the added thickness mostly repeats.", "note": "This is one small glass. Its step scatters from glass to glass by 0.6 to 1.2 V, depending on the layer, so only the mean of many is a prediction. A state's shares are as the DFT code divides it among the atoms, and another division would give other shares.", "zero_of_the_shifts": "The blank only adds HfO₂ to HfO₂, which should shift nothing, yet its vacuum step lies 0.26 ± 0.05 V from that of the stack with no layer, for an unknown cause. So the zero of these shifts is unsure by about that much, and those from the blank were mostly more negative than the measured ones.", "r2SCAN": {"vacuum_step_hafnia_less_silica_eV": -1.14, "slab_gap_eV": 1.752, "highest_filled_state_shares": {"O": 0.95, "Si": 0.0, "Hf": 0.05, "Mo": 0.0, "Tc": 0.0}, "lowest_empty_state_shares": {"O": 0.51, "Si": 0.0, "Hf": 0.01, "Mo": 0.01, "Tc": 0.47}, "threshold_shift_V": -0.804, "largest_force_left_eV_per_angstrom": 0.067, "dopants": {"Mo": {"effective_coordination_number": 4.04, "oxygen_bond_angstrom": 1.793, "share_of_its_oxygens_on_Si": 0.12, "share_of_its_oxygens_on_Hf": 0.56}, "Tc": {"effective_coordination_number": 3.88, "oxygen_bond_angstrom": 1.709, "share_of_its_oxygens_on_Si": 0.12, "share_of_its_oxygens_on_Hf": 0.25}}, "Si_O_Si_bridges": 45, "oxygens_on_one_Si": 6, "O_O_bonds": 0}, "structure_from_the_learned_potentials": {"cell_angstrom": [10.5, 10.5, 31.0], "elements": "O O O O O Si Si O Si Si Si Si O O O O O O Si O O O Si O Si Si O Si Si O O O O O O Si O O O O Si O O O O Si Si Si O O O Si Si Si O O O O O O O Si O O O Si O O Si Si O O Hf Hf O Hf Hf O Hf O O O O O Hf O O O O Hf O O Hf Hf Hf Hf Hf O Hf O O Hf Hf O O O O O O O O Hf O O Hf O Hf O O O O O Hf O O Hf O O O O O Hf O O O O Hf O Hf O O O Hf O Mo O Mo Mo O O O O O Mo O O O Tc Tc O O Mo O O Mo O O O O O O O O O O O O", "tags": "111000101010110100111100010011000101110011101011010100111101110001110000212121122211121111122121111122212111222222222221211111122122211121121222111111111111111111111111111111111", "positions_angstrom": [[7.577, 0.781, 9.874], [1.429, 7.816, 9.724], [8.677, 8.957, 13.703], [3.056, 2.138, 5.188], [9.836, 2.84, 7.481], [6.588, 8.017, 8.438], [8.976, 7.447, 13.221], [6.633, 6.939, 7.234], [2.544, 9.021, 9.819], [5.746, 5.693, 6.746], [5.442, 3.576, 11.192], [9.728, 3.36, 5.927], [9.698, 9.848, 10.292], [5.252, 2.159, 14.885], [7.892, 8.933, 8.283], [1.835, 10.101, 10.765], [4.562, 0.267, 6.356], [6.863, 2.815, 7.421], [6.518, 6.527, 11.323], [1.143, 3.453, 11.483], [6.39, 2.429, 11.868], [6.549, 7.306, 9.898], [1.737, 2.535, 6.022], [1.404, 1.349, 7.098], [3.181, 6.99, 6.601], [1.903, 6.393, 9.146], [0.522, 5.616, 8.43], [4.098, 9.515, 7.222], [10.343, 2.69, 12.128], [5.192, 6.924, 12.17], [2.936, 9.624, 8.374], [5.341, 8.984, 8.111], [10.031, 4.957, 6.052], [0.25, 1.1, 12.139], [1.696, 6.51, 6.2], [0.429, 0.354, 10.722], [3.824, 8.503, 10.66], [2.686, 7.805, 12.972], [3.284, 7.019, 8.236], [5.412, 4.876, 8.107], [8.095, 10.48, 13.904], [0.556, 1.528, 9.587], [0.054, 7.167, 12.945], [1.871, 3.975, 6.791], [3.929, 3.838, 11.761], [6.883, 3.196, 5.826], [1.561, 6.761, 13.494], [2.409, 4.454, 11.603], [3.531, 8.483, 6.1], [9.991, 6.915, 17.076], [0.426, 2.668, 5.066], [4.085, 8.104, 12.202], [5.512, 3.273, 8.221], [0.095, 1.511, 8.054], [7.924, 6.91, 12.105], [5.883, 4.814, 14.635], [2.475, 5.383, 10.258], [2.045, 5.35, 12.896], [6.562, 4.777, 5.697], [8.013, 0.54, 12.404], [8.966, 2.706, 11.207], [8.58, 10.19, 9.121], [9.449, 0.382, 7.956], [4.343, 6.039, 6.021], [8.344, 2.953, 5.219], [7.715, 1.646, 11.288], [5.307, 2.891, 9.735], [6.344, 4.929, 11.127], [0.892, 5.282, 6.892], [4.426, 1.811, 5.979], [4.299, 2.592, 7.402], [5.72, 2.302, 5.131], [7.404, 1.736, 25.504], [0.295, 2.784, 21.782], [2.151, 0.593, 25.923], [0.494, 8.21, 21.732], [3.903, 1.743, 25.503], [5.38, 1.598, 21.562], [2.288, 0.023, 20.543], [2.148, 5.847, 25.931], [0.4, 2.996, 23.925], [9.151, 8.286, 25.872], [3.841, 1.232, 12.954], [1.555, 6.701, 15.134], [3.873, 2.791, 21.898], [5.655, 0.593, 25.926], [4.482, 6.559, 17.26], [7.296, 10.12, 20.387], [2.166, 4.215, 22.227], [7.267, 1.739, 20.94], [9.406, 4.325, 22.247], [0.398, 5.522, 24.116], [3.898, 6.997, 25.501], [9.495, 2.708, 15.448], [9.151, 9.654, 24.394], [7.23, 3.764, 18.152], [7.376, 8.475, 21.744], [9.193, 10.178, 18.231], [9.196, 5.273, 20.491], [9.204, 9.135, 22.263], [9.148, 5.845, 25.934], [0.4, 1.739, 25.504], [5.652, 9.658, 24.398], [3.925, 4.153, 20.28], [5.65, 5.849, 25.93], [5.312, 3.795, 17.223], [7.332, 1.748, 18.867], [5.401, 4.257, 22.309], [7.403, 0.271, 24.106], [5.65, 3.035, 25.878], [9.152, 3.031, 25.886], [2.15, 9.66, 24.395], [2.147, 8.288, 25.867], [0.4, 8.248, 23.914], [7.401, 6.994, 25.503], [0.4, 0.275, 24.108], [9.15, 4.404, 24.411], [7.41, 2.994, 23.925], [5.647, 8.289, 25.873], [5.62, 6.739, 21.633], [3.901, 8.249, 23.915], [9.024, 0.853, 14.881], [1.996, 5.438, 20.506], [5.576, 9.236, 22.325], [9.121, 1.738, 21.592], [7.161, 10.17, 18.393], [3.824, 6.604, 19.955], [7.405, 8.243, 23.916], [3.9, 5.521, 24.118], [0.689, 1.457, 19.779], [3.904, 0.275, 24.11], [5.651, 4.409, 24.408], [2.152, 3.034, 25.878], [0.191, 4.378, 16.136], [8.878, 4.617, 18.666], [3.473, 1.061, 19.16], [0.399, 6.996, 25.5], [7.232, 5.947, 16.916], [3.942, 8.018, 21.813], [9.149, 0.588, 25.924], [5.486, 0.409, 17.422], [7.403, 5.521, 24.117], [2.148, 4.407, 24.407], [3.902, 2.996, 23.921], [4.406, 7.732, 18.468], [3.71, 9.117, 20.184], [5.476, 5.177, 20.657], [4.73, 0.311, 14.053], [1.762, 5.746, 18.2], [2.194, 1.632, 21.801], [6.583, 10.475, 14.493], [9.987, 3.242, 13.592], [3.191, 1.979, 16.692], [0.182, 0.655, 18.281], [6.076, 7.514, 15.053], [3.682, 10.357, 15.379], [2.215, 6.904, 21.925], [7.491, 7.242, 15.88], [4.905, 3.757, 15.506], [2.207, 9.422, 22.285], [6.151, 5.505, 19.07], [3.684, 0.558, 17.456], [0.526, 4.059, 20.246], [8.674, 6.609, 14.632], [0.813, 5.92, 16.695], [0.714, 9.402, 20.168], [10.426, 1.945, 17.128], [7.88, 3.248, 16.32], [3.322, 4.261, 15.257], [6.045, 8.418, 18.724], [8.081, 6.868, 20.882], [4.812, 9.288, 13.004], [1.613, 10.37, 17.653], [6.988, 3.79, 20.441], [7.744, 8.732, 16.74], [0.237, 6.591, 20.519], [3.547, 8.979, 17.56]]}, "structure_after_r2SCAN": {"cell_angstrom": [10.5, 10.5, 31.0], "elements": "O O O O O Si Si O Si Si Si Si O O O O O O Si O O O Si O Si Si O Si Si O O O O O O Si O O O O Si O O O O Si Si Si O O O Si Si Si O O O O O O O Si O O O Si O O Si Si O O Hf Hf O Hf Hf O Hf O O O O O Hf O O O O Hf O O Hf Hf Hf Hf Hf O Hf O O Hf Hf O O O O O O O O Hf O O Hf O Hf O O O O O Hf O O Hf O O O O O Hf O O O O Hf O Hf O O O Hf O Mo O Mo Mo O O O O O Mo O O O Tc Tc O O Mo O O Mo O O O O O O O O O O O O", "tags": "111000101010110100111100010011000101110011101011010100111101110001110000212121122211121111122121111122212111222222222221211111122122211121121222111111111111111111111111111111111", "positions_angstrom": [[7.576, 0.756, 9.87], [1.444, 7.799, 9.739], [8.668, 8.887, 13.67], [3.056, 2.138, 5.188], [9.836, 2.84, 7.481], [6.588, 8.017, 8.438], [8.987, 7.384, 13.19], [6.633, 6.939, 7.234], [2.56, 9.007, 9.819], [5.746, 5.693, 6.746], [5.458, 3.54, 11.183], [9.728, 3.36, 5.927], [9.714, 9.838, 10.279], [5.2, 2.069, 14.789], [7.892, 8.933, 8.283], [1.85, 10.088, 10.763], [4.562, 0.267, 6.356], [6.863, 2.815, 7.421], [6.53, 6.474, 11.288], [1.154, 3.436, 11.468], [6.405, 2.396, 11.861], [6.552, 7.292, 9.888], [1.737, 2.535, 6.022], [1.404, 1.349, 7.098], [3.181, 6.99, 6.601], [1.911, 6.381, 9.144], [0.522, 5.616, 8.43], [4.098, 9.515, 7.222], [10.35, 2.67, 12.099], [5.179, 6.822, 12.119], [2.936, 9.624, 8.374], [5.341, 8.984, 8.111], [10.031, 4.957, 6.052], [0.268, 1.085, 12.126], [1.696, 6.51, 6.2], [0.447, 0.339, 10.708], [3.843, 8.491, 10.656], [2.705, 7.768, 12.954], [3.284, 7.019, 8.236], [5.412, 4.876, 8.107], [8.136, 10.425, 13.876], [0.568, 1.519, 9.582], [0.07, 7.119, 12.942], [1.871, 3.975, 6.791], [3.946, 3.807, 11.753], [6.883, 3.196, 5.826], [1.583, 6.722, 13.488], [2.427, 4.428, 11.588], [3.531, 8.483, 6.1], [10.029, 6.797, 17.095], [0.426, 2.668, 5.066], [4.109, 8.033, 12.18], [5.512, 3.273, 8.221], [0.095, 1.511, 8.054], [7.936, 6.856, 12.07], [5.865, 4.703, 14.624], [2.49, 5.365, 10.249], [2.068, 5.312, 12.889], [6.562, 4.777, 5.697], [8.048, 0.514, 12.388], [8.977, 2.678, 11.173], [8.587, 10.179, 9.116], [9.449, 0.382, 7.956], [4.343, 6.039, 6.021], [8.344, 2.953, 5.219], [7.729, 1.619, 11.278], [5.312, 2.864, 9.727], [6.385, 4.875, 11.091], [0.892, 5.282, 6.892], [4.426, 1.811, 5.979], [4.299, 2.592, 7.402], [5.72, 2.302, 5.131], [7.457, 1.307, 25.464], [0.36, 2.416, 21.735], [2.204, 0.164, 25.884], [0.541, 7.807, 21.696], [3.956, 1.314, 25.464], [5.406, 1.242, 21.47], [2.301, -0.376, 20.499], [2.201, 5.417, 25.892], [0.453, 2.567, 23.885], [9.204, 7.857, 25.833], [3.88, 1.064, 12.846], [1.573, 6.652, 15.123], [3.898, 2.418, 21.848], [5.708, 0.163, 25.887], [4.504, 6.309, 17.21], [7.36, 9.81, 20.353], [2.206, 3.823, 22.174], [7.321, 1.427, 20.942], [9.469, 3.939, 22.215], [0.451, 5.092, 24.077], [3.951, 6.567, 25.461], [9.503, 2.637, 15.411], [9.204, 9.225, 24.355], [7.263, 3.465, 18.127], [7.444, 8.12, 21.698], [9.213, 10.013, 18.13], [9.203, 4.885, 20.465], [9.261, 8.752, 22.221], [9.201, 5.415, 25.894], [0.453, 1.31, 25.464], [5.705, 9.228, 24.359], [3.984, 3.804, 20.222], [5.703, 5.419, 25.891], [5.331, 3.589, 17.173], [7.333, 1.482, 18.867], [5.436, 3.858, 22.261], [7.456, -0.158, 24.066], [5.703, 2.605, 25.839], [9.205, 2.602, 25.847], [2.203, 9.231, 24.355], [2.2, 7.858, 25.827], [0.453, 7.818, 23.874], [7.454, 6.564, 25.464], [0.453, -0.155, 24.069], [9.203, 3.974, 24.372], [7.463, 2.565, 23.885], [5.7, 7.86, 25.833], [5.668, 6.358, 21.601], [3.954, 7.819, 23.875], [9.097, 0.757, 14.852], [2.03, 5.079, 20.458], [5.632, 8.847, 22.278], [9.192, 1.361, 21.534], [7.182, 9.924, 18.379], [3.884, 6.281, 19.914], [7.458, 7.814, 23.877], [3.953, 5.091, 24.078], [0.727, 1.047, 19.679], [3.957, -0.155, 24.071], [5.704, 3.979, 24.369], [2.206, 2.605, 25.839], [0.181, 4.306, 16.065], [8.911, 4.302, 18.601], [3.399, 0.694, 19.08], [0.452, 6.566, 25.461], [7.262, 5.842, 16.9], [3.988, 7.653, 21.772], [9.202, 0.158, 25.885], [5.491, 0.153, 17.418], [7.456, 5.091, 24.078], [2.201, 3.978, 24.368], [3.956, 2.567, 23.882], [4.415, 7.463, 18.438], [3.778, 8.787, 20.158], [5.528, 4.812, 20.638], [4.767, 0.207, 13.995], [1.793, 5.561, 18.156], [2.229, 1.245, 21.744], [6.62, 10.441, 14.464], [9.966, 3.208, 13.558], [3.318, 1.831, 16.715], [0.208, 0.476, 18.095], [6.005, 7.357, 15.042], [3.699, 10.228, 15.304], [2.271, 6.514, 21.881], [7.447, 7.11, 15.83], [4.882, 3.642, 15.481], [2.253, 9.024, 22.246], [6.184, 5.123, 19.03], [3.69, 0.313, 17.364], [0.567, 3.68, 20.181], [8.645, 6.518, 14.582], [0.843, 5.815, 16.668], [0.799, 8.949, 20.106], [10.407, 1.898, 17.118], [7.851, 3.09, 16.247], [3.295, 4.148, 15.279], [6.068, 8.135, 18.651], [8.117, 6.511, 20.824], [4.913, 9.157, 12.999], [1.584, 10.216, 17.327], [7.119, 3.514, 20.487], [7.747, 8.601, 16.664], [0.261, 6.185, 20.525], [3.523, 8.716, 17.561]]}, "run_times": ["melt and quench of 2 cells with the learned potential PET-MAD, 64 runs (177 atoms): 2,484 to 8,202 s each on 4 vCPUs (AMD EPYC, Intel Xeon).", "r²SCAN relaxation, 128 runs (177 atoms): 149 to 1,150 s each on 16 vCPUs (AMD EPYC, Intel Xeon).", "HSE06 single point, 4 runs (177 atoms): 838 to 1,922 s each on 16 vCPUs (AMD EPYC, Intel Xeon)."]}